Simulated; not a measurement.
{"formula": "CdBeSe2", "space_group": "Pna2_1", "property": "point defect", "of": {"defect": "Br on Se's site", "site": ["Se", "4a", 0.0534, 0.5982, 0.6575]}, "method": {"name": "HSE06 supercell at one k-point, with the atoms held where r²SCAN left them after a search in PBEsol, and corrected for its size", "program": "VASP 6.6.1, with our DFT code for the band gap and the permittivities, and pydefect 0.10.1 for the correction"}, "notes": ["Only the nearest neighbours are listed, so longer bonds may be left out.", "The remaining notes are on the crystal's structure and ground state.", "The gap in r²SCAN is typically 20 to 30% too narrow, by our tests."], "caution": "Some of these results are doubtful; see the notes after them.", "structure": {"cell": {"a": 6.785, "b": 8.032, "c": 6.525}, "sites": [["Cd", "4a", 0.0887, 0.1227, 0], ["Be", "4a", 0.0719, 0.6258, 0.0014], ["Se", "4a", 0.0534, 0.5982, 0.6575], ["Se", "4a", 0.109, 0.1518, 0.5961]], "relaxed_in": "r²SCAN", "starting_structure": "a calculated one from the Alexandria database"}, "values": {"host_band_gap_eV": 2.81, "stable_charges": null, "transition_levels": [{"charges": "+1/-1", "above_valence_band_eV": null, "below_conduction_band_eV": null}]}, "ground_state": {"method": "r²SCAN", "program": "our DFT code", "energy_above_hull_meV_per_atom": 26, "magnetic_order": "none"}, "notes_on_the_results": {"notes": ["Charges from +1 to −1 were calculated, in a supercell of 64 atoms whose images lie 12.4 Å apart. There, at one mean-value k-point, away from Γ, VASP relaxed 13 defect structures with PBEsol, and then, with r²SCAN, the best at each charge that the defect held. A relaxation stops, often at its first step in the second functional, once it is predicted to gain under 4 meV more in the first or 8 meV in the second, and that gain is counted. One that runs out of steps may have up to 50 meV left. The size correction (after Kumagai and Oba) uses a static permittivity of 9.0 to 9.7 by axis. Of two sites it is on the one that is lowest at a charge of +1, by 0.00 eV in PBEsol. Its other charges were started only there, and on another site its levels may differ.", "VASP then ran HSE06 on two of the defect's structures and on the perfect cell, with the atoms held. Those are the states that were stable in r²SCAN or might become so, and the hybrid hasn't tested any other charge. The valence-band top is the perfect cell's highest level, moved by r²SCAN's step from its k-point to the true top, and the gap of 2.8 eV is HSE06's by our DFT code.", "As the Fermi level rises through the gap, the defect's charge seems to go from +1 to −1. (+1/−1) isn't settled: at a charge of 0, the search for a trapped electron found only one that has at most a quarter of its orbital on any one atom, and whose depth this method can't give. Whatever that state's energy, the charges +1 and −1 cross 2.72 eV above the valence-band top and 0.10 eV below the conduction-band bottom, so the donor level is at least that deep. The charge of −1 may not be stable at all, since the state at a charge of 0 may lie lower.", "Counting from the valence-band top, the study from r²SCAN's energies, in the same gap, has (+1/−1) unsettled at 2.66 eV.", "At a charge of +1, it has 2 Be at 2.36 to 2.43 Å and 2 Cd at 2.90 to 2.94 Å, where Se had 2 Be at 2.25 Å and 2 Cd at 2.65 Å. At a charge of −1, it has 2 Be at 2.24 Å and 1 Cd at 2.95 Å, where Se had 2 Be at 2.25 Å and 2 Cd at 2.65 Å (of which 1 Cd is now 3.27 Å away), and lies 0.7 Å off the site, and one Cd atom has moved 1.3 Å off its site.", "HSE06 often makes so wide a gap too narrow, by a few tenths of an eV or, in the widest, by over 2 eV, so levels may lie further from one edge or both than is given, and one just inside the true gap may be missed."], "on_the_method": {"known_error": "Twenty donors' levels were 0.13 eV from measured ones on average, but the eight deeper than 0.1 eV were 0.3 off and the worst 1.2."}}, "run_times": {"this_property": ["Our DFT code, r²SCAN single point (16 atoms, 36 k-points): 16 s on 4 vCPUs (AMD EPYC).", "Our DFT code, HSE06 single point (16 atoms, 36 k-points): 1.8 min on 16 vCPUs (AMD EPYC).", "Our DFT code, r²SCAN single point with band energies (16 atoms, 54 k-points, bands at 4 k-points): 22 s on 4 vCPUs (AMD EPYC).", "Our DFT code, r²SCAN DFPT Γ-point phonons, permittivity and Born charges with their ground state (16 atoms, 48 k-points, further k-points of its own for the field's response): 2.9 min on 16 vCPUs (AMD EPYC).", "pydefect, finite-size charge corrections, 18 runs: 1 to 3 s each on 4 vCPUs (AMD EPYC), summing to 37 s.", "Its runs, timed or not, include those on the perfect crystal, and the semilocal search for the defect's structures."]}}